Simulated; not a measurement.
{"formula": "Zr4TiN5", "space_group": "I4/m", "property": "relaxed structure and formation energy", "method": {"name": "r²SCAN", "program": "dft", "known_error": "On compounds other than oxides and halides in our tests, it missed measured formation enthalpies by 0.06 eV per atom and volumes by 1.6% on average. Its competing phases and elements may have used one too. Put on one zero, their energies agreed within 0.13 meV per atom in nine of ten, but about one magnetic run in fifty ended in another state."}, "notes": ["A learned potential took the relaxation's first steps, and DFT finished it. No distortion of lower symmetry was looked for, except any that an order of spins or orbitals brings, so the crystal may be unstable against one.", "The hull is built from a list of measured and predicted phases of these elements, in the same method. Most of those were relaxed by a learned potential and then loosely by DFT, which in a few left the potential's cell as it was.", "In our tests the cohesive energies of 22 transition metals missed by 0.4 eV per atom on average, and a compound carries its elements' errors in proportion.", "The states at the Fermi level are averaged over about 0.1 eV.", "A label such as N1 counts that element's sites, in the structure's order.", "The formation energy is relative to ω-Zr (lower in r²SCAN than its usual form), ω-Ti (lower in r²SCAN than its usual form) and N₂ molecules.", "Our list of phases has no other structure of this formula, so none was compared."], "structure": {"cell": {"a": 7.159, "c": 4.53}, "sites": [["Zr", "8h", 0.2014, 0.3979, 0], ["Ti", "2a", 0, 0, 0], ["N", "2b", 0, 0, 0.5], ["N", "8h", 0.0983, 0.705, 0]], "relaxed_in": "r²SCAN", "before_relaxation": {"source": "a calculated one from the Alexandria database", "space_group": "I4/m", "cell": {"a": 7.192, "c": 4.575}, "sites": [["Zr", "8h", 0.2018, 0.3994, 0], ["Ti", "2a", 0, 0, 0], ["N", "2b", 0, 0, 0.5], ["N", "8h", 0.0979, 0.7074, 0]]}}, "values": {"formation_energy_eV_per_atom": -1.902, "energy_above_hull_meV_per_atom": 49, "cohesive_energy_eV_per_atom": 7.04, "band_gap_eV": 0.0, "states_at_fermi_level_per_eV_per_atom": 0.37, "unenhanced_sommerfeld_coefficient_mJ_per_K2_per_mol_of_atoms": 0.88, "density_g_per_cm3": 6.91, "volume_Å3_per_atom": 11.61, "magnetic_order": "none", "dimensions_of_bonding": 3, "is_polar": false, "nearest_neighbours_Å": {"Ti–N": 2.23, "Zr–N": 2.25}, "neighbours": {"Zr": "6 N at 2.25 to 2.32 Å, 9 Zr at 3.18 to 3.23 Å and 3 Ti (1 at 3.19 and 2 at 3.20 Å) [ZrN₆ octahedron]", "Ti": "6 N (4 at 2.23 and 2 at 2.27 Å) and 12 Zr (4 at 3.19 and 8 at 3.20 Å) [TiN₆ octahedron]", "N1": "4 Zr at 2.26 Å and 2 Ti at 2.27 Å", "N2": "1 Ti at 2.23 Å and 5 Zr (1 at 2.25, 3 at 2.27 and 1 at 2.32 Å)"}, "lowest_mixture_of_other_formulas": [{"formula": "ZrN", "space_group": "P6_3/mmc", "share_of_atoms": 0.8, "formation_energy_eV_per_atom": -1.953, "structure_is_from": "our own calculations"}, {"formula": "TiN", "space_group": "Fm-3m", "share_of_atoms": 0.2, "formation_energy_eV_per_atom": -1.943, "structure_is_from": "the Materials Project"}], "energy_above_that_mixture_meV_per_atom": 49}, "notes_on_the_results": {"notes": ["The ZrN in the mixture lies 16 meV per atom below a measured form, which is in space group Fm-3m (COD 1538058).", "Weak moments appear on a coarse mesh of k-points, but not on the finest."]}, "run_times": {"relaxation_and_ground_state": ["The learned potential PET-MAD, first guess at the structure, which DFT may not use (10 atoms): 13 s on 4 vCPUs (AMD EPYC).", "r²SCAN single point, 10 runs: from 6 s (10 atoms, 96 k-points, spin-polarised) to 49 s (20 atoms, 160 k-points, spin-polarised, light settings) on 4 vCPUs, summing to 3.2 min.", "r²SCAN single point (20 atoms, 180 k-points, spin-polarised, light settings): 48 s on 16 vCPUs (Intel Xeon).", "r²SCAN single point, 2 runs (20 atoms, 384 k-points, spin-polarised): 4 to 5 s each on one H100 GPU.", "r²SCAN relaxation (10 atoms, 320 k-points, spin-polarised, 6 steps): 18 s on 4 vCPUs (Intel Xeon 6975P-C).", "r²SCAN single point with band energies (10 atoms, 384 k-points, bands at 282 k-points): 28 s on 4 vCPUs (Intel Xeon Platinum 8488C).", "Together these used 30 vCPU-minutes and 9 s of an H100."]}}